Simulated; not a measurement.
{"formula": "GaZrMoO6", "space_group": "P4_2nm", "property": "phonon spectrum", "method": {"name": "harmonic phonons by finite displacements in r²SCAN+U", "program": "The DFT code for the forces and phonopy 4.13 for the interpolation, with our own scripts for the force constants and sums", "known_error": "In our tests of r²SCAN on magnetic insulators, mostly with a U, the highest optical frequency at Γ, without any longitudinal shift, was typically 1% from the measured one and at worst 35% (17 crystals), and the entropy, which lacks the spins' part, up to 22% too low (4)."}, "notes": ["The force constants are from frozen waves at 6 distinct wavevectors, on a superlattice that is at least 9 Å across.", "The LO–TO splitting is from Born charges and ε∞ found by perturbation theory with PBEsol+U, on the crystal as relaxed in PBEsol+U, with a U of 4.38 eV on Mo, so the longitudinal modes and the highest frequency are less sure than the rest.", "On a superlattice under 10 Å across the displacements may be off by 5% or more, since it has few of the long waves on which they rest.", "The sums over the modes are given whether or not the crystal survives to each temperature, and leave out anharmonicity, thermal expansion and the spins' part.", "An instability between the calculated wavevectors could be missed, as could a weak one to a uniform strain.", "The Debye temperature is that of a Debye spectrum with the same mean frequency, and can lie far from the usual one, which rests on the sound waves.", "The dispersion's lines are in the reciprocal axes of the conventional cell, and run from Γ up to the wave that doubles the primitive cell. A point with * is interpolated, which is least sure for the lowest branches, and can make a real mode imaginary. At ζ = 0 the longitudinal modes have their shift for that direction. On a superlattice under 10 Å across, a low mode with * can be off by half or more, as one was in our test of HfVGe.", "The remaining notes are on the crystal's structure and ground state.", "The gap in r²SCAN+U may be too narrow, but a U on Mo or W can also open a gap in a crystal that is really a metal.", "r²SCAN+U can choose the wrong magnetic order, or give one to a crystal that really has none.", "A U can give moments to a compound with one d electron that really has none, as it does the metal SrVO₃, and VO₂, whose ions really pair."], "values": {"has_imaginary_modes": false, "highest_frequency_cm-1": 818, "optical_frequencies_at_gamma_cm-1": [49, 49, 116, 116, 131, 136, 152, 152, 215, 229, 229, 234, 248, 252, 270, 272, 272, 275, 275, 275, 289, 289, 318, 318, 334, 344, 384, 404, 404, 415, 415, 421, 454, 454, 458, 460, 475, 475, 512, 554, 554, 554, 589, 589, 591, 601, 665, 691, 695, 787, 818], "frequencies_at_zone_boundary_cm-1": {"A": [29, 29, 86, 86, 124, 124, 154, 180, 183, 183, 186, 205, 220, 220, 227, 227, 244, 244, 248, 250, 279, 290, 303, 309, 318, 329, 351, 351, 367, 370, 370, 380, 410, 410, 422, 422, 444, 461, 461, 467, 469, 485, 496, 496, 569, 569, 594, 594, 665, 679, 748, 763, 784, 796], "Z": [32, 32, 68, 68, 113, 113, 143, 143, 159, 159, 161, 161, 193, 193, 205, 205, 266, 266, 279, 279, 297, 297, 306, 306, 313, 313, 315, 315, 403, 403, 408, 408, 423, 423, 448, 448, 456, 456, 475, 475, 531, 531, 553, 553, 589, 589, 591, 591, 671, 671, 702, 702, 808, 808], "M": [36, 36, 89, 89, 107, 107, 125, 125, 154, 154, 218, 218, 239, 239, 249, 249, 265, 265, 282, 282, 283, 283, 286, 286, 320, 320, 324, 324, 366, 366, 372, 372, 405, 405, 427, 427, 459, 459, 465, 465, 473, 473, 494, 494, 569, 569, 596, 596, 673, 673, 754, 754, 791, 791], "X": [93, 93, 134, 134, 143, 143, 159, 159, 167, 167, 173, 173, 214, 214, 221, 221, 251, 251, 269, 269, 274, 274, 304, 304, 307, 307, 320, 320, 380, 380, 393, 393, 413, 413, 430, 430, 464, 464, 475, 475, 514, 514, 542, 542, 584, 584, 615, 615, 675, 675, 746, 746, 796, 796], "R": [103, 103, 125, 125, 145, 145, 162, 162, 167, 167, 185, 185, 211, 211, 221, 221, 251, 251, 260, 260, 270, 270, 286, 286, 309, 309, 345, 345, 374, 374, 387, 387, 411, 411, 441, 441, 451, 451, 486, 486, 513, 513, 538, 538, 592, 592, 613, 613, 665, 665, 765, 765, 780, 780]}, "dispersion_cm-1": {"(ζ, 0, 0)": {"ζ = 0": [0, 0, 0, 49, 84, 116, 125, 131, 136, 152, 208, 215, 229, 233, 234, 248, 252, 270, 272, 274, 275, 275, 289, 289, 315, 318, 334, 344, 365, 384, 404, 404, 415, 416, 421, 454, 455, 458, 460, 475, 512, 527, 554, 554, 583, 589, 591, 601, 665, 691, 695, 762, 787, 818], "ζ = 1/4*": [65, 86, 97, 104, 118, 123, 131, 132, 163, 174, 192, 199, 204, 219, 220, 228, 244, 274, 276, 279, 284, 290, 291, 294, 301, 310, 324, 348, 370, 376, 394, 404, 407, 420, 422, 445, 452, 463, 473, 480, 497, 528, 544, 550, 571, 588, 602, 619, 683, 684, 699, 773, 780, 812], "ζ = 1/2": [93, 93, 134, 134, 143, 143, 159, 159, 167, 167, 173, 173, 214, 214, 221, 221, 251, 251, 269, 269, 274, 274, 304, 304, 307, 307, 320, 320, 380, 380, 393, 393, 413, 413, 430, 430, 464, 464, 475, 475, 514, 514, 542, 542, 584, 584, 615, 615, 675, 675, 746, 746, 796, 796]}, "(ζ, ζ, 0)": {"ζ = 0": [0, 0, 0, 49, 84, 116, 125, 131, 136, 152, 208, 215, 229, 233, 234, 248, 252, 270, 272, 274, 275, 275, 289, 289, 315, 318, 334, 344, 365, 384, 404, 404, 415, 416, 421, 454, 455, 458, 460, 475, 512, 527, 554, 554, 583, 589, 591, 601, 665, 691, 695, 762, 787, 818], "ζ = 1/4*": [61, 81, 86, 105, 118, 135, 144, 159, 168, 171, 183, 196, 204, 218, 221, 240, 253, 262, 277, 277, 278, 284, 294, 303, 309, 310, 326, 349, 355, 368, 395, 396, 410, 413, 425, 430, 450, 472, 479, 479, 487, 501, 534, 544, 566, 583, 590, 612, 671, 681, 725, 772, 787, 809], "ζ = 1/2": [36, 36, 89, 89, 107, 107, 125, 125, 154, 154, 218, 218, 239, 239, 249, 249, 265, 265, 282, 282, 283, 283, 286, 286, 320, 320, 324, 324, 366, 366, 372, 372, 405, 405, 427, 427, 459, 459, 465, 465, 473, 473, 494, 494, 569, 569, 596, 596, 673, 673, 754, 754, 791, 791]}, "(0, 0, ζ)": {"ζ = 0": [0, 0, 0, 49, 49, 116, 116, 131, 136, 152, 152, 215, 229, 229, 234, 252, 257, 270, 272, 272, 275, 275, 289, 289, 306, 318, 318, 344, 384, 404, 404, 415, 415, 421, 454, 454, 456, 458, 475, 475, 512, 552, 554, 554, 572, 589, 589, 601, 665, 680, 693, 695, 795, 818], "ζ = 1/4*": [29, 29, 54, 54, 74, 116, 116, 143, 148, 154, 154, 189, 210, 217, 217, 234, 262, 268, 268, 278, 278, 297, 297, 298, 314, 317, 317, 328, 394, 404, 404, 417, 419, 419, 452, 452, 456, 457, 475, 475, 518, 544, 553, 553, 580, 589, 589, 598, 666, 678, 696, 700, 799, 816], "ζ = 1/2": [32, 32, 68, 68, 113, 113, 143, 143, 159, 159, 161, 161, 193, 193, 205, 205, 266, 266, 279, 279, 297, 297, 306, 306, 313, 313, 315, 315, 403, 403, 408, 408, 423, 423, 448, 448, 456, 456, 475, 475, 531, 531, 553, 553, 589, 589, 591, 591, 671, 671, 702, 702, 808, 808]}}, "density_of_states": {"bin_width_cm-1": 50, "percent_of_modes": [0, 4, 8, 9, 9, 12, 8, 7, 9, 9, 5, 6, 2, 4, 1, 5, 1]}, "mean_frequency_cm-1": 370, "mean_frequency_by_element_cm-1": {"Ga": 214, "Zr": 203, "Mo": 251, "O": 443}, "debye_temperature_of_the_mean_frequency_K": 709, "widest_gap_cm-1": 40, "branch_groups": [{"branches": 48, "range_cm-1": [0, 621], "kinetic_energy_percent": {"O": 63, "Ga": 12, "Zr": 12, "Mo": 12}}, {"branches": 6, "range_cm-1": [661, 818], "kinetic_energy_percent": {"O": 95}}], "zero_point_energy_meV_per_atom": 68.7, "vibrational_free_energy_meV_per_atom": {"50 K": 69, "100 K": 67, "200 K": 60, "298 K": 44, "600 K": -37, "1000 K": -201}, "vibrational_entropy_J_per_K_mol_atoms": {"50 K": 0.9, "100 K": 3.9, "200 K": 11.4, "298 K": 18.1, "600 K": 33.0, "1000 K": 45.1}, "isochoric_heat_capacity_J_per_K_mol_atoms": {"50 K": 2.2, "100 K": 7.0, "200 K": 14.7, "298 K": 18.8, "600 K": 23.0, "1000 K": 24.2}, "isochoric_specific_heat_at_298_K_J_per_g_K": 0.481, "mean_on_site_force_constant_N_per_m": {"Ga": 227, "Zr": 311, "Mo": 474, "O": 215}, "rms_displacement_along_one_axis_at_298_K_Å": {"Ga": 0.068, "Zr": 0.075, "Mo": 0.06, "O": 0.075}, "rms_displacement_along_one_axis_at_0_K_Å": {"Ga": 0.037, "Zr": 0.036, "Mo": 0.031, "O": 0.054}, "rms_displacement_by_axis_at_298_K_Å": {"Ga": {"c": 0.062, "perpendicular to c": 0.071}, "Zr": {"c": 0.066, "perpendicular to c": 0.079}, "Mo": {"c": 0.057, "perpendicular to c": 0.061}, "O": {"c": 0.071, "perpendicular to c": 0.078}}}, "structure": {"cell": {"a": 4.663, "c": 9.373}, "sites": [["Ga", "2a", 0, 0, 0], ["Zr", "2a", 0, 0, 0.3385], ["Mo", "2a", 0, 0, 0.6686], ["O", "4c", 0.1868, 0.1868, 0.833], ["O", "4c", 0.2026, 0.2026, 0.5049], ["O", "4c", 0.2088, 0.2088, 0.1598]], "relaxed_in": "r²SCAN+U (U = 2.7 eV on Mo)", "starting_structure": "a calculated one from the Alexandria database"}, "ground_state": {"method": "r²SCAN+U", "program": "dft", "energy_above_hull_meV_per_atom": 61, "magnetic_order": "antiferromagnetic"}, "notes_on_the_results": {"notes": ["The optical frequencies at Γ are without the shift of the longitudinal modes, which takes none above the highest.", "The zone's boundary is listed only where a wave doubles the cell. The softest mode there has 58% of its kinetic energy on Zr, 20% on Mo and 17% on Ga, and moves the atoms mostly perpendicular to c. Zr moves furthest.", "The forces are those of its calculated antiferromagnetic order at 0 K."]}, "run_times": {"this_property": ["r²SCAN+U single point (18 atoms, 128 k-points, spin-polarised): 47 s on 4 vCPUs (Intel Xeon).", "r²SCAN+U single point, 73 runs (spin-polarised): from 16 s (18 atoms, 128 k-points) to 2.1 min (36 atoms, 64 k-points) on 16 vCPUs, summing to 80 min.", "PBEsol+U single point, 5 runs (18 atoms, spin-polarised): from 7 s (32 k-points, light settings) to 35 s (192 k-points) on 4 vCPUs, summing to 70 s.", "PBEsol+U search for the lowest filling of the orbitals, 2 runs (18 atoms, 16 k-points, spin-polarised, light settings): 5 to 31 s each on 4 vCPUs (AMD EPYC).", "PBEsol+U relaxation (18 atoms, 75 k-points, spin-polarised, 6 steps): 10 s on 16 vCPUs (AMD EPYC).", "PBEsol+U single point with band energies, 3 runs (18 atoms, 192 k-points, spin-polarised): from 18 s (bands at 20 k-points) to 30 s (bands at 87 k-points) on 16 vCPUs, summing to 73 s.", "PBEsol+U DFPT permittivity and Born charges with their ground state (18 atoms, 64 k-points, further k-points of its own for the field's response, spin-polarised): 67 s on 16 vCPUs (Intel Xeon).", "phonopy, phonon spectrum and thermal properties from given force constants (18 atoms): 5 s on 4 vCPUs (Intel Xeon).", "phonopy, phonon density of states from given force constants (18 atoms): 2 s on 4 vCPUs (Intel Xeon).", "phonopy, phonon dispersion from given force constants (18 atoms): 2 s on 4 vCPUs (Intel Xeon).", "Together these used 22 vCPU-hours."]}}